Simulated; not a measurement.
{"formula": "C22H27Cl2NPb", "space_group": "C2", "property": "refractive index and optical absorption", "method": {"name": "r²SCAN+rVV10 by independent particles, moved to HSE06's gap, without excitons, local fields, phonons or spin–orbit coupling", "program": "dft", "known_error": "In our tests on three crystals of molecules or rare-gas atoms the refractive index was 6 to 9% too high, partly because their relaxed cells are denser than the measured ones."}, "notes": ["If p, d or f levels of Pb form a band edge, spin–orbit coupling mixes them, which can brighten a weak or forbidden transition, though not one that parity forbids.", "The onsets rest on HSE06's gap, which is too narrow in such crystals, and leave out excitons, which lower a real edge and so take back much of that error, or reverse it. In our two tests, that gap lay 0.3 and 0.4 eV above the measured edge of absorption.", "In our tests on five halides of Tl or Pb, HSE06's gap with the coupling was 0.4 to 1.0 eV narrower than the measured one.", "Coordinates of k are in the reciprocal axes of the conventional cell.", "The remaining notes are on the crystal's structure and ground state.", "Without spin–orbit coupling, the gap in r²SCAN+rVV10 of a halide of Tl or Pb is typically about 10% too narrow."], "structure": {"cell": {"a": 14.528, "b": 9.571, "c": 10.268, "beta": 132.03}, "sites": [["N", "2a", 0, 0.0035, 0], ["H", "2b", 0, 0.0463, 0.5], ["H", "4c", -0.0007, 0.157, 0.1469], ["H", "4c", 0.0363, 0.4642, 0.8461], ["H", "4c", 0.0427, 0.8496, 0.901], ["H", "4c", 0.1136, 0.0229, 0.2728], ["H", "4c", 0.1336, 0.1573, 0.1725], ["H", "4c", 0.1235, 0.5422, 0.1411], ["H", "4c", 0.1383, 0.8481, 0.1342], ["H", "4c", 0.1399, 0.2742, 0.8212], ["H", "4c", 0.1575, 0.4336, 0.5206], ["H", "4c", 0.1619, 0.1774, 0.5305], ["H", "4c", 0.1588, 0.9814, 0.0331], ["H", "4c", 0.1702, 0.6647, 0.9125], ["H", "4c", 0.1916, 0.9274, 0.5939], ["Pb", "2b", 0, 0.6836, 0.5], ["C", "2b", 0, 0.1595, 0.5], ["C", "2b", 0, 0.4507, 0.5], ["C", "4c", 0.0666, 0.0922, 0.1601], ["C", "4c", 0.0892, 0.3778, 0.5137], ["C", "4c", 0.0901, 0.2322, 0.5158], ["C", "4c", 0.0921, 0.9136, 0.0184], ["C", "4c", 0.1193, 0.4154, 0.9633], ["C", "4c", 0.1674, 0.7904, 0.7357], ["C", "4c", 0.1679, 0.4593, 0.1281], ["C", "4c", 0.1774, 0.3087, 0.9493], ["C", "4c", 0.2157, 0.7463, 0.9002], ["C", "4c", 0.2262, 0.8959, 0.7214], ["Cl", "4c", 0.1097, 0.6932, 0.3632]], "relaxed_in": "r²SCAN+rVV10", "starting_structure": "a measured one from the Crystallography Open Database"}, "values": {"refractive_index_at_long_wavelengths": 1.77, "electronic_permittivity": 3.14, "refractive_index_at_589_nm": 1.81, "refractive_index_at_589_nm_by_polarisation": {"at 21° from c": 1.79, "along b": 1.82, "at 63° from a": 1.83}, "birefringence_at_long_wavelengths": 0.031, "birefringence_at_589_nm": 0.038, "abbe_number": 26, "onset_of_direct_absorption_at_1_per_μm_eV": 5.22, "onset_above_band_gap_eV": 0.05, "onset_of_direct_absorption_at_10_per_μm_eV": 5.26, "direct_absorption_at_589_nm_per_μm": 0, "efficiency_of_an_ideal_solar_cell_0.5_μm_thick_by_direct_absorption_percent": 0.0}, "ground_state": {"method": "r²SCAN+rVV10", "program": "dft", "energy_above_hull_meV_per_atom": 192, "magnetic_order": "none"}, "notes_on_the_results": {"notes": ["Every transition is moved up by 0.81 eV, which makes the least direct gap 5.22 eV, as in HSE06. The band gap in HSE06 is 5.17 eV, and without phonons nothing is absorbed between the two.", "The transition across r²SCAN+rVV10's least direct gap, at the zone-boundary point k = (1, 0, 0), is forbidden or nearly so: its Kane energy 2|p|²/m is under 0.01 eV. The first transition at that point whose mean Kane energy is 1 eV or more lies 0.59 eV higher. But absorption is strong just above that gap, so the transition across the least direct gap doesn't describe the edge.", "The polarisations' onsets lie close together: their spread, from where one reaches 1 per μm to where all do, is 0.02 eV.", "Up to 12 eV, the mean ε₂, smoothed by 0.1 eV, has peaks of 9.1 at 6.0 eV and 1.5 at 7.7 eV."]}, "run_times": {"this_property": ["HSE06 single point with band energies (53 atoms, 12 k-points, bands at 4 k-points): 37 s on 16 vCPUs (Intel Xeon).", "r²SCAN+rVV10 single point with independent-particle optics (53 atoms, 32 k-points, 203 bands, k·p interpolation between the k-points): 41 s on 16 vCPUs (Intel Xeon).", "r²SCAN+rVV10 single point with independent-particle optics (53 atoms, 32 k-points, 1 k-point for the optics, 81 empty bands): 32 s on 16 vCPUs (AMD EPYC).", "Together these used 29 vCPU-minutes."]}}